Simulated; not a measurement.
{"formula": "ZrNbSnC", "space_group": "P-3m1", "property": "Mössbauer parameters", "of": {"nucleus": "119Sn"}, "method": {"name": "r²SCAN", "program": "dft", "known_error": "In our tests its isomer shifts missed 27 measured ones by 0.12 mm/s on average, and its splittings were typically a quarter off, and too large for tin(II)."}, "notes": ["The parameters are for atoms at rest. Velocities are for the γ ray of 23.87 keV. The splitting has the sign of eQVzz, for the excited level's tabulated quadrupole moment Q of −132 mb (Stone, IAEA, INDC(NDS)-0833, 2021).", "The isomer shift is against CaSnO₃ or SnO₂, from the density at the nucleus by a straight line that is fitted to the measured shifts of 27 sites. How well it ranks similar crystals hasn't been tested.", "Spin–orbit coupling is left out, which can move the gradients at and beside Sn. In our tests it moved some heavy elements' by next to nothing, and Bi's in Bi₂Se₃ by over half."], "values": {"sites": {"Sn": {"isomer_shift_mm_per_s": 2.0, "quadrupole_splitting_mm_per_s": 2.32, "Vzz_1e21_V_per_m2": -28.0, "asymmetry": 0, "Vzz_axis": "along c"}}}, "structure": {"cell": {"a": 3.325, "c": 14.165}, "sites": [["Zr", "2d", "1/3", "2/3", 0.0894], ["Nb", "2d", "1/3", "2/3", 0.4215], ["Sn", "2d", "1/3", "2/3", 0.7398], ["C", "1a", 0, 0, 0], ["C", "1b", 0, 0, 0.5]], "relaxed_in": "r²SCAN", "starting_structure": "a calculated one from the Open Quantum Materials Database"}, "ground_state": {"method": "r²SCAN", "program": "dft", "energy_above_hull_meV_per_atom": 4, "magnetic_order": "none"}, "notes_on_the_results": {"notes": ["By Löwdin's projections, Sn's valence shell holds 1.41 s and 2.82 p electrons, of which the p orbital along the axis of Vzz holds 1.18 electrons, and the two across it 0.82 each on average. These counts move charge from anions to cations, so they compare only between sites with like neighbours, and to about 0.03 electron. In our tests such counts followed large changes of a gradient, but not always those of about 10%. In a few test crystals an s electron was worth about +3.6 mm/s of shift, and a p electron −0.4."]}, "run_times": {"this_property": ["r²SCAN single point with electric field gradients, 2 runs (8 atoms): 8 s (1,805 k-points) and 18 s (3,042 k-points) on 16 vCPUs (AMD EPYC).", "r²SCAN single point (8 atoms, 900 k-points): 21 s on 4 vCPUs (AMD EPYC).", "Together these used 8.3 vCPU-minutes."]}}